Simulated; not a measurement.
{"formula": "Ca3Al2Sb4", "space_group": "C2/c", "property": "Mössbauer parameters", "of": {"nucleus": "121Sb"}, "method": {"name": "r²SCAN+rVV10", "program": "dft", "known_error": "In our tests its isomer shifts missed 16 measured ones by 0.5 mm/s on average, and its quadrupole couplings missed 83 measured ones of various elements, three of them Sb's, by 10% in the median."}, "notes": ["The parameters are for atoms at rest. Velocities are for the γ ray of 37.13 keV. The coupling is eQVzz, for the ground level's tabulated quadrupole moment Q of −543 mb (Stone, IAEA, INDC(NDS)-0833, 2021). A site's number counts its element's sites in the structure's order.", "The isomer shift is against InSb, from the density at the nucleus by a straight line that is fitted to the measured shifts of 16 sites. In our tests that line put InSb itself at +0.47 mm/s, and not at zero. How well it ranks similar crystals hasn't been tested.", "Spin–orbit coupling is left out, which can move the gradients at and beside Sb. In our tests it moved some heavy elements' by next to nothing, and Bi's in Bi₂Se₃ by over half.", "The remaining notes are on the crystal's structure and ground state.", "Without spin–orbit coupling, a narrow gap in r²SCAN+rVV10 of a compound of Sb, Te, Hg or Tl can be too wide as well as too narrow."], "caution": "The crystal's structure or ground state is in some doubt; see the notes after the results.", "values": {"sites": {"Sb1": {"isomer_shift_mm_per_s": 1.18, "quadrupole_coupling_mm_per_s": 4.49, "Vzz_1e21_V_per_m2": -10.2, "asymmetry": 0.14, "Vzz_axis": "at 77° to its shortest bond (to Al)"}, "Sb2": {"isomer_shift_mm_per_s": 1.28, "quadrupole_coupling_mm_per_s": -5.57, "Vzz_1e21_V_per_m2": 12.7, "asymmetry": 0.7, "Vzz_axis": "at 44° to its shortest bond (to Al)"}}, "mean_isomer_shift_mm_per_s": 1.23}, "structure": {"cell": {"a": 13.874, "b": 10.863, "c": 7.015, "beta": 92.21}, "sites": [["Ca", "4e", 0, 0.1027, 0.25], ["Ca", "8f", 0.1226, 0.3751, 0.9868], ["Al", "8f", 0.2047, 0.124, 0.5876], ["Sb", "8f", 0.1086, 0.3315, 0.4805], ["Sb", "8f", 0.1517, 0.0915, 0.9411]], "relaxed_in": "r²SCAN+rVV10", "starting_structure": "a guess, made by putting other elements into another crystal's structure, and relaxing or resizing it with learned potentials"}, "ground_state": {"method": "r²SCAN+rVV10", "program": "dft", "energy_above_hull_meV_per_atom": 18, "magnetic_order": "none"}, "notes_on_the_results": {"notes": ["By Löwdin's projections, Sb1's valence shell holds 1.53 s and 4.03 p electrons, of which the p orbital along the axis of Vzz holds 1.48 electrons, and the two across it 1.28 each on average; Sb2's valence shell holds 1.49 s and 4.00 p electrons, of which the p orbital along the axis of Vzz holds 1.17 electrons, and the two across it 1.41 each on average. These counts move charge from anions to cations, so they compare only between sites with like neighbours, and to about 0.03 electron. In our tests such counts followed large changes of a gradient, but not always those of about 10%. In a few test crystals an s electron was worth about −19 mm/s of shift, and a p electron +1.", "The remaining notes are on the crystal's structure and ground state.", "Another structure of this formula, one from Alexandria in space group Pnnm, lies 14 meV per atom below the crystal."]}, "run_times": {"this_property": ["r²SCAN+rVV10 single point with electric field gradients (18 atoms, 90 k-points): 14 s on 16 vCPUs (AMD EPYC).", "r²SCAN+rVV10 single point (18 atoms, 90 k-points): 19 s on 16 vCPUs (AMD EPYC).", "Together these used 8.8 vCPU-minutes."]}}